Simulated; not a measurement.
{"material": "amorphous SiO₂/largely crystalline HfO₂ with an oxide layer of 50% In and 50% Li, at 3.6×10¹⁴ cations/cm²", "family": "thinner and thicker dipole layers between amorphous silica and largely crystalline hafnia", "design": {"dopant": "Li", "codopant": "In", "share": 50, "cations": 4}, "added_cations_1e14_per_cm2": {"In": 1.81, "Li": 1.81}, "method": "Learned potentials made this structure. NEP89 quenched the two films, and PET-MAD relaxed them, and then, with every mass set to 25 u, melted the middle of the stack at 5000 K, held it at 3200 K for 4.5 ps, cooled it to 1400 K in 9 ps and then to 100 K, and relaxed it. r²SCAN at 500 eV (PAW, Γ point, dipole correction) then relaxed it for up to 12 steps, towards 0.12 eV/Å. Atoms tagged 0 stayed where the potentials put them, and those tagged 2 moved as one body. The undoped stacks' and crystalline oxides' values were calculated beforehand in the DFT code, with the same PAW files. A threshold shift is the vacuum step of a blank, which is the same stack with a layer of HfO₂, less this stack's. The blank's layer has as many cations as this one. What HSE06 adds to the blank is taken from a blank with eight. No cell was tested for whether bonds still join the silica to the hafnia.", "check_against_measurements": "At this dose the method failed its check. With La, Al and Y, mean shifts from the blank were 0.165 V off, where predicting no shift gives 0.166, though the three came out in the measured order. From the stack with no layer, which wasn't the check's zero, they were 0.05 V off. The measured values were interpolated or scaled from other doses, and the other elements and quantities are unchecked at this one. No measured shift was compared for In. No measured shift was compared for Li.", "limits": "There is no silicon channel, gate metal or fixed charge, and the layer was put at the interface by hand. The potentials have no explicit long-range electrostatics. PET-MAD's energies favour large dipoles more than r²SCAN's do, so it probably exaggerates differences between layers. The slab's free faces can set its gap. The melt's height is fixed by an assumed volume for each oxide, which the added thickness mostly repeats.", "note": "This is one small glass. Its step scatters from glass to glass by 0.6 to 1.2 V, depending on the layer, so only the mean of many is a prediction. A state's shares are as the DFT code divides it among the atoms, and another division would give other shares.", "zero_of_the_shifts": "The blank only adds HfO₂ to HfO₂, which should shift nothing, yet its vacuum step lies 0.21 ± 0.05 V from that of the stack with no layer, for an unknown cause. So the zero of these shifts is unsure by about that much, and those from the blank were mostly more negative than the measured ones.", "threshold_shift_of_all_cells_V": {"mean": -0.477, "standard_error": 0.083, "cells": 128, "mean_from_the_stack_with_no_layer": -0.264}, "r2SCAN": {"vacuum_step_hafnia_less_silica_eV": -1.708, "slab_gap_eV": 3.636, "highest_filled_state_shares": {"O": 0.96, "Si": 0.04, "Hf": 0.0, "In": 0.0, "Li": 0.0}, "lowest_empty_state_shares": {"O": 0.52, "Si": 0.04, "Hf": 0.1, "In": 0.34, "Li": 0.01}, "threshold_shift_V": 0.648, "largest_force_left_eV_per_angstrom": 0.062, "dopants": {"In": {"effective_coordination_number": 5.38, "oxygen_bond_angstrom": 2.173, "share_of_its_oxygens_on_Si": 0.42, "share_of_its_oxygens_on_Hf": 0.83}, "Li": {"effective_coordination_number": 3.37, "oxygen_bond_angstrom": 1.984, "share_of_its_oxygens_on_Si": 0.17, "share_of_its_oxygens_on_Hf": 1.0}}, "Si_O_Si_bridges": 42, "oxygens_on_one_Si": 13, "O_O_bonds": 0}, "structure_from_the_learned_potentials": {"cell_angstrom": [10.5, 10.5, 27.0], "elements": "O O Si O O O O Si Si O O Si O O O Si O O Si Si Si O O Si O O O Si O O Si Si O O O O O Si Si O O O Si Si O O Si O O Si O O O O O O O O O Si O Si Si O O O O Si Si O O Si Hf O O O Hf Hf O O O Hf O Hf O Hf Hf O O Hf Hf O O O O Hf O O O O Hf Hf O Hf Hf O O O O O O O O O Hf Hf Hf Hf O O O O O Hf O O Hf O O O O Hf O O O Hf Hf O O O Hf O O O In Li O In O O O Li", "tags": "10001011101011000110110111110011001110110101000100010101111001010000100011221212111121222222212221121212211211221112122212211111111212221122122111111111", "positions_angstrom": [[9.871, 2.282, 10.998], [0.514, 7.755, 7.931], [7.578, 5.099, 5.969], [5.448, 2.96, 7.323], [0.366, 10.26, 11.13], [6.96, 9.418, 5.752], [2.083, 8.194, 11.599], [7.368, 0.739, 13.617], [2.567, 0.596, 9.319], [1.35, 4.02, 5.385], [9.676, 4.553, 14.016], [0.034, 3.964, 6.369], [1.181, 1.401, 9.396], [5.801, 6.974, 16.283], [3.249, 5.728, 5.615], [6.077, 6.374, 8.223], [7.47, 6.648, 5.395], [9.635, 6.218, 9.444], [10.179, 0.947, 10.08], [3.808, 7.034, 6.379], [5.267, 3.229, 10.911], [1.299, 2.955, 13.334], [5.039, 7.69, 5.55], [7.576, 9.42, 11.258], [2.358, 5.563, 12.376], [8.271, 0.376, 10.447], [6.086, 1.967, 10.291], [6.522, 5.86, 11.403], [6.71, 7.757, 7.656], [0.316, 5.029, 7.561], [6.792, 0.649, 9.684], [2.106, 5.581, 16.608], [4.504, 6.445, 7.753], [2.979, 3.756, 7.456], [7.92, 2.252, 13.535], [2.271, 10.237, 13.266], [10.492, 6.747, 11.92], [4.164, 3.02, 8.28], [9.226, 6.898, 10.828], [8.752, 8.409, 10.661], [4.05, 3.232, 5.132], [1.641, 6.204, 9.822], [5.555, 2.891, 5.717], [1.845, 9.825, 11.718], [9.461, 0.794, 8.563], [3.743, 1.508, 8.689], [9.966, 0.881, 7.034], [6.192, 9.855, 10.425], [0.534, 10.145, 6.721], [2.902, 4.169, 5.865], [2.411, 9.718, 8.46], [8.143, 6.055, 11.724], [6.595, 4.036, 5.205], [4.21, 3.11, 12.128], [0.008, 2.388, 6.757], [6.648, 8.17, 11.914], [5.697, 6.224, 12.834], [6.184, 6.333, 9.863], [2.974, 0.086, 10.816], [0.559, 6.25, 8.572], [9.084, 4.483, 5.804], [6.158, 7.731, 13.354], [1.488, 8.949, 7.375], [4.467, 3.852, 9.626], [8.576, 0.774, 6.224], [6.12, 1.372, 5.542], [6.996, 5.216, 7.504], [7.029, 0.372, 6.478], [1.632, 6.641, 11.43], [2.605, 8.134, 6.489], [6.599, 0.377, 8.102], [6.583, 7.89, 6.032], [9.806, 2.687, 12.885], [10.25, 1.046, 13.893], [6.416, 5.408, 21.86], [1.497, 0.16, 20.054], [4.274, 3.486, 17.809], [2.608, 8.907, 20.336], [3.337, 2.007, 14.591], [9.274, 3.658, 19.855], [2.953, 1.914, 18.125], [2.956, 3.901, 13.467], [0.615, 2.815, 16.135], [9.761, 4.177, 15.98], [3.974, 1.91, 21.824], [1.39, 8.837, 16.444], [0.021, 0.156, 21.441], [4.027, 0.16, 19.86], [9.222, 1.909, 21.815], [2.611, 1.909, 20.344], [7.858, 5.407, 20.332], [9.221, 5.412, 21.811], [6.417, 8.903, 21.86], [0.362, 0.054, 16.309], [1.165, 1.908, 21.868], [5.272, 0.154, 21.445], [4.024, 3.657, 19.86], [8.061, 5.612, 18.27], [5.306, 0.208, 15.98], [6.743, 3.655, 20.053], [4.356, 7.233, 17.781], [5.271, 7.154, 21.438], [8.578, 6.022, 15.932], [5.272, 3.656, 21.445], [7.86, 1.906, 20.337], [8.026, 3.406, 16.542], [5.307, 5.352, 18.163], [1.494, 3.658, 20.054], [2.736, 7.102, 16.431], [0.272, 8.464, 17.999], [9.271, 7.156, 19.848], [6.744, 0.156, 20.05], [8.065, 8.594, 17.359], [5.77, 0.853, 13.402], [4.106, 0.167, 14.196], [0.019, 3.657, 21.443], [6.566, 8.924, 16.044], [2.608, 5.409, 20.338], [1.163, 5.41, 21.862], [9.275, 0.161, 19.853], [7.477, 7.775, 14.354], [4.022, 7.155, 19.854], [6.416, 1.904, 21.864], [4.073, 0.188, 17.695], [5.391, 8.971, 17.77], [7.674, 0.222, 15.204], [1.344, 1.362, 15.04], [5.522, 1.844, 17.966], [5.448, 3.754, 16.117], [2.645, 4.698, 15.39], [5.153, 8.702, 14.207], [0.019, 7.157, 21.435], [0.014, 7.974, 15.202], [1.49, 7.158, 20.043], [3.974, 8.905, 21.81], [7.858, 8.906, 20.33], [6.768, 5.226, 16.758], [0.478, 5.642, 16.867], [6.742, 7.157, 20.042], [1.166, 8.904, 21.86], [9.358, 7.121, 17.605], [9.223, 8.908, 21.805], [3.972, 5.41, 21.815], [2.79, 5.151, 18.041], [9.339, 6.71, 14.008], [9.56, 10.087, 14.95], [6.414, 4.256, 11.375], [6.603, 1.943, 16.118], [2.898, 8.972, 18.194], [8.018, 10.066, 12.743], [2.858, 10.294, 15.918], [10.272, 10.356, 18.19]]}, "structure_after_r2SCAN": {"cell_angstrom": [10.5, 10.5, 27.0], "elements": "O O Si O O O O Si Si O O Si O O O Si O O Si Si Si O O Si O O O Si O O Si Si O O O O O Si Si O O O Si Si O O Si O O Si O O O O O O O O O Si O Si Si O O O O Si Si O O Si Hf O O O Hf Hf O O O Hf O Hf O Hf Hf O O Hf Hf O O O O Hf O O O O Hf Hf O Hf Hf O O O O O O O O O Hf Hf Hf Hf O O O O O Hf O O Hf O O O O Hf O O O Hf Hf O O O Hf O O O In Li O In O O O Li", "tags": "10001011101011000110110111110011001110110101000100010101111001010000100011221212111121222222212221121212211211221112122212211111111212221122122111111111", "positions_angstrom": [[9.77, 2.226, 10.83], [0.514, 7.755, 7.931], [7.578, 5.099, 5.969], [5.448, 2.96, 7.323], [0.298, 10.144, 10.881], [6.96, 9.418, 5.752], [2.03, 8.09, 11.488], [7.111, 0.57, 13.458], [2.6, 0.582, 9.314], [1.35, 4.02, 5.385], [9.376, 4.326, 13.838], [0.034, 3.964, 6.369], [1.248, 1.448, 9.368], [5.34, 6.841, 15.936], [3.249, 5.728, 5.615], [6.077, 6.374, 8.223], [7.47, 6.648, 5.395], [9.604, 6.175, 9.386], [10.274, 0.957, 9.967], [3.808, 7.034, 6.379], [5.215, 3.2, 10.916], [1.115, 2.795, 13.159], [5.039, 7.69, 5.55], [7.368, 9.258, 11.098], [2.245, 5.458, 12.407], [8.047, 0.218, 10.412], [5.951, 1.878, 10.336], [6.435, 5.849, 11.376], [6.71, 7.757, 7.656], [0.316, 5.029, 7.561], [6.614, 0.557, 9.695], [1.586, 5.363, 16.367], [4.504, 6.445, 7.753], [2.979, 3.756, 7.456], [7.716, 2.046, 13.287], [1.92, 10.103, 13.128], [10.435, 6.677, 11.839], [4.164, 3.02, 8.28], [9.176, 6.82, 10.768], [8.608, 8.288, 10.587], [4.05, 3.232, 5.132], [1.624, 6.108, 9.808], [5.555, 2.891, 5.717], [1.716, 9.693, 11.564], [9.461, 0.794, 8.563], [3.743, 1.508, 8.689], [9.966, 0.881, 7.034], [5.944, 9.717, 10.335], [0.534, 10.145, 6.721], [2.902, 4.169, 5.865], [2.411, 9.718, 8.46], [8.102, 5.974, 11.718], [6.595, 4.036, 5.205], [4.125, 3.049, 12.104], [0.008, 2.388, 6.757], [6.455, 7.87, 11.7], [5.528, 6.052, 12.795], [6.164, 6.24, 9.819], [2.918, 0.029, 10.823], [0.559, 6.25, 8.572], [9.084, 4.483, 5.804], [5.864, 7.615, 13.179], [1.488, 8.949, 7.375], [4.438, 3.844, 9.631], [8.576, 0.774, 6.224], [6.12, 1.372, 5.542], [6.996, 5.216, 7.504], [7.029, 0.372, 6.478], [1.57, 6.527, 11.411], [2.605, 8.134, 6.489], [6.599, 0.377, 8.102], [6.583, 7.89, 6.032], [9.606, 2.534, 12.724], [10.011, 0.811, 13.577], [5.883, 5.144, 21.437], [0.964, -0.104, 19.631], [3.619, 3.312, 17.255], [2.075, 8.643, 19.913], [3.057, 1.795, 14.485], [8.741, 3.394, 19.433], [2.379, 1.664, 17.695], [2.797, 3.686, 13.421], [0.047, 2.545, 15.819], [9.223, 3.913, 15.785], [3.441, 1.646, 21.402], [0.949, 8.6, 16.154], [-0.511, -0.107, 21.018], [3.494, -0.103, 19.437], [8.69, 1.646, 21.393], [2.078, 1.646, 19.922], [7.325, 5.143, 19.91], [8.688, 5.149, 21.389], [5.885, 8.639, 21.438], [-0.03, -0.18, 16.008], [0.632, 1.644, 21.445], [4.74, -0.11, 21.022], [3.492, 3.393, 19.438], [7.556, 5.35, 17.852], [4.922, -0.071, 15.715], [6.21, 3.392, 19.63], [3.863, 7.02, 17.397], [4.738, 6.891, 21.016], [8.067, 5.802, 15.574], [4.739, 3.392, 21.023], [7.327, 1.643, 19.915], [7.434, 3.188, 16.193], [4.749, 5.09, 17.683], [0.961, 3.394, 19.632], [2.238, 6.817, 15.991], [-0.198, 8.22, 17.681], [8.739, 6.893, 19.426], [6.211, -0.108, 19.628], [7.588, 8.426, 17.268], [5.506, 0.829, 13.352], [3.792, -0.04, 13.945], [-0.514, 3.394, 21.021], [6.202, 8.767, 15.867], [2.075, 5.146, 19.916], [0.631, 5.146, 21.439], [8.743, -0.102, 19.431], [7.124, 7.749, 14.216], [3.489, 6.891, 19.432], [5.884, 1.64, 21.442], [3.608, -0.012, 17.34], [4.9, 8.749, 17.507], [7.344, 0.066, 15.046], [1.012, 1.133, 14.822], [4.912, 1.741, 17.463], [4.901, 3.627, 15.539], [2.309, 4.239, 15.463], [4.749, 8.588, 13.814], [-0.514, 6.893, 21.013], [-0.494, 7.732, 15.003], [0.958, 6.894, 19.621], [3.441, 8.642, 21.388], [7.325, 8.643, 19.908], [6.236, 5.018, 16.323], [-0.026, 5.397, 16.573], [6.209, 6.893, 19.62], [0.633, 8.641, 21.438], [8.879, 6.9, 17.256], [8.69, 8.644, 21.383], [3.44, 5.146, 21.393], [2.246, 5.05, 17.812], [8.937, 6.465, 13.763], [9.201, 9.843, 14.604], [6.382, 4.218, 11.344], [6.002, 1.81, 15.614], [2.404, 8.685, 17.788], [7.659, 9.811, 12.645], [2.475, 10.029, 15.605], [9.699, 10.08, 17.789]]}, "run_times": ["melt and quench of 2 cells with the learned potential PET-MAD, 64 runs (152 atoms): 3,425 to 6,943 s each on 4 vCPUs (AMD EPYC, Intel Xeon).", "r²SCAN relaxation, 128 runs (152 atoms): 103 to 882 s each on 16 vCPUs (AMD EPYC, Intel Xeon).", "HSE06 single point, 4 runs (152 atoms): 341 to 690 s each on 16 vCPUs (AMD EPYC, Intel Xeon)."]}